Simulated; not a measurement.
{"formula": "CaCoGe3", "space_group": "Cmmm", "property": "Bader charges", "method": {"name": "r²SCAN, with Bader's analysis of the density", "program": "our DFT code", "known_error": "In our tests on over 100 crystals, our DFT code's and VASP's mean charges of an element differed by 0.01 e in the median, and by about 0.3 e at most, in perchlorates, where our DFT code's match a calculation with all the electrons."}, "notes": ["Sites are numbered by element in the order of the structure's list, and are given only where an element's atoms differ by 0.05 e or more.", "A Bader charge is not an oxidation state: in a salt it's usually smaller, and in an alloy it also counts how the atoms share the space.", "Our own script averages the atoms' charges, and gives any maximum of the density on a bond between two like atoms of a non-metal or metalloid to those atoms.", "Electrons between the atoms, as in an electride, count as an atom's unless the density has a maximum there.", "The remaining notes are on the crystal's structure and ground state.", "r²SCAN puts the magnetic metals Cr, Fe and Co too low in energy beside many of their compounds, so one that has been made can seem unstable, most of all where that element is among its competing phases.", "r²SCAN can give a metal moments that are too large, or that the real one lacks, and can choose the wrong order."], "caution": "The crystal's structure or ground state is in some doubt; see the notes after the results.", "structure": {"cell": {"a": 4.07, "b": 21.538, "c": 4.209}, "sites": [["Ca", "4i", 0, 0.1692, 0], ["Co", "4j", 0, 0.3927, 0.5], ["Ge", "4i", 0, 0.4424, 0], ["Ge", "4j", 0, 0.0579, 0.5], ["Ge", "4j", 0, 0.2858, 0.5]], "relaxed_in": "r²SCAN", "starting_structure": "a calculated one, made by putting other elements into a structure from the Materials Project or the Crystallography Open Database and relaxing it with the learned potential PET-OMat"}, "values": {"mean_charges_e": {"Ca": 1.39, "Co": -0.43, "Ge": -0.32}, "charges_of_unlike_sites_e": {"Ge1": -0.13, "Ge2": -0.07, "Ge3": -0.76}, "mean_basin_volumes_Å3": {"Ca": 13.4, "Co": 15.0, "Ge": 21.3}}, "ground_state": {"method": "r²SCAN", "program": "our DFT code", "energy_above_hull_meV_per_atom": 35, "magnetic_order": "antiferromagnetic", "kind_of_order_is_decided_in_this_method": false}, "notes_on_the_results": {"notes": ["The remaining notes are on the crystal's structure and ground state.", "The magnetic order is undecided, since the lowest states are too close to rank with confidence."]}, "run_times": {"this_property": ["Our DFT code, r²SCAN single point with Bader charges (20 atoms, 240 k-points, spin-polarised): 2.0 min on 16 vCPUs (Intel Xeon)."]}}